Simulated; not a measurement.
{"title": "CCl₄(g) → CCl₃* + Cl*, at two bonded surface atoms (bare Al and bare Sb) on AlSb(110)", "sort": "dissociative adsorption", "process": "epitaxy on AlSb from the vapour, or its doping, pretreatment or contamination", "equation": "CCl₄(g) → CCl₃* + Cl*", "surface": "AlSb(110): unreconstructed, and the face of cleavage rather than the usual one of growth. It is clean. The site is two bonded surface atoms (Al and Sb), which are bare. In the equation, * marks a group on the surface.", "molecules": ["carbon tetrachloride"], "series": [{"series": "dissociative adsorption, as the crystal changes (reaction: CCl₄(g) → CCl₃* + Cl*; face: (110); cover of the other sites: none; site: two bonded surface atoms)", "what_changes": "the crystal", "here": "AlSb, at two bonded surface atoms (bare Al and bare Sb)"}, {"series": "dissociative adsorption, as the reaction changes (crystal: AlSb; face: (110); cover of the other sites: none; at two bonded surface atoms (bare Al and bare Sb))", "what_changes": "the reaction", "here": "CCl₄(g) → CCl₃* + Cl*"}], "method": {"slab": "The slab has 5 atomic layers, and was built at the bulk's r²SCAN+rVV10 lattice constants. Its lowest layer is held, as is the underside's ending of H. The top's reconstruction and cover were chosen, and weren't tested against others. For this record DFT relaxed all but the 24 held atoms of the slab's 72 (Al₃₀Sb₃₀H₁₂), in a periodic cell of 13.06 by 12.32 Å at 90° (1.61 nm²) that is 30 Å high.", "dft": "Plane-wave PAW DFT in our DFT code, with a cutoff of 510 eV (around which the plane waves fade out), a 2×2 mesh of k-points shifted from Γ by 0.5 and 0.5 of a step, Gaussian smearing of 0.02 eV and a dipole correction. Each gas is one molecule in a box, at the same cutoff. Structures were converged on r²SCAN+rVV10's own forces, to 0.03 eV/Å unless a doubt says otherwise, by our optimiser, in which a learned potential only chooses the next point. Each energy is then a single point with a search for lower electronic states, magnetic ones included. The values in HSE06-D3(BJ), rev-vdW-DF2, RPBE and ωB97M-V are such single points on r²SCAN+rVV10's structures, and not those methods' own minima or saddles. RPBE has no dispersion term, so can put a state that dispersion binds, as it does a large adsorbed molecule, far too high.", "search": "Paths were searched with the potential PET-MAD (PET-MAD-S 1.6, learned from r²SCAN without spin), with D3(BJ) added. From 2 choices of reacting atoms it relaxed 282 poses with the bonds half made, tried to climb from 3 of them to saddles, and drove the bonds from 30 other starts, and found 8 paths, repeats included. The choices were of these sorts: CCl₃ goes to the Al atom and Cl to the Sb atom; CCl₃ goes to the Sb atom and Cl to the Al atom. 2 of the lowest paths were then tried in DFT. A path, or another reaction altogether, may exist.", "zero_point_terms": "They are harmonic, from the vibrations of 11 atoms at and around the reacting bonds, with all the others held. Each is for r²SCAN+rVV10's own states, and needn't suit a method whose value is between others.", "warnings": "The optimiser's points go through the program's interface for dynamics, which can warn of a trajectory's energy whenever the search jumps to an unrelated structure. A real change of electronic state at a given structure shows against its single point, and is then listed as a doubt."}, "known_errors": ["This sort of step missed our check against measurements. Against 3 measured activation energies of hydrides' and HCl's sticking on Si(001) and Ge(001), with zero-point terms added and the lowest of our mechanisms for each, r²SCAN+rVV10 was off by 0.33 eV on average (98% of their mean size), and too low in each. On the same structures the error was 0.26 eV (77%) in HSE06-D3(BJ), 0.21 eV (62%) in rev-vdW-DF2, 0.19 eV (57%) in RPBE. An apparent activation energy of sticking is only a rough measure of the saddle's energy from the gas.", "In 94 random steps of this kind, a second search with two to four times the tries found a path more than 0.1 eV lower, or one with no barrier, in 6, where barriers averaged 1.0 eV. Six slower ones hadn't ended, and neither search can find a mechanism that wasn't among its routes.", "On our structures, mostly of non-metals, VASP's single points repeated 133 of r²SCAN+rVV10's barriers to 0.008 eV on average (1% of their mean size), and 159 reaction energies to 0.012 eV (1%). A finer k-mesh moved such values by under 0.01 eV on average (under 1%), and by 0.17 eV at most.", "Energies are electronic ones, extrapolated to no smearing, with no zero-point, thermal or entropy terms and no spin–orbit coupling. They hold for this slab and coverage, and the slab's size wasn't varied for this case."], "reacting_bonds": {"where_the_product's_search_began": "CCl₃ goes to the Sb atom and Cl to the Al atom", "bonds_to_form": ["C73–Sb4", "Cl74–Al8"], "bonds_to_break": ["C73–Cl74"]}, "outcome": "No path for this step was found, so the barrier is unknown. One search ended thus: “The search hadn't ended after 540 DFT calculations.” The product is the lowest that a separate search with the potential found, relaxed by DFT.", "values": [{"quantity": "barrier", "definition": "No path was found.", "eV": null}, {"quantity": "adsorption energy", "definition": "The energy of the adsorbed complex less that of the reactants apart. It's negative where the gas binds, before it reacts. Only places near the reacting sites were searched.", "eV": {"r²SCAN+rVV10": -0.49, "HSE06-D3(BJ)": -0.59, "rev-vdW-DF2": -0.43, "RPBE": 0.29, "ωB97M-V": -0.49}, "agreement": "The slab's 4 methods with dispersion agree on the sign, and span 0.16 eV, or 33% of r²SCAN+rVV10's value. RPBE, without dispersion, has the opposite sign to r²SCAN+rVV10.", "zero_point_term_to_add_eV": {"r²SCAN+rVV10": 0.01}}, {"quantity": "reaction energy", "definition": "The energy of the surface after the step less that of the reactants apart. It's negative where the step releases energy.", "eV": {"r²SCAN+rVV10": -2.57, "HSE06-D3(BJ)": -2.76, "rev-vdW-DF2": -2.38, "RPBE": -1.47, "ωB97M-V": -2.7}, "agreement": "The slab's 4 methods with dispersion agree on the sign, and span 0.38 eV, or 15% of r²SCAN+rVV10's value. RPBE, without dispersion, has the same sign as r²SCAN+rVV10.", "zero_point_term_to_add_eV": {"r²SCAN+rVV10": 0.01}}], "states": {"about": "All of these are r²SCAN+rVV10's, unless a key names another method. An atom's number is its place in the cell, and a bonded neighbour is any atom within about 1.3 times the sum of the covalent radii, which at a saddle can be a mere contact. Energies count from the surface before the step, with any arriving gas far away. A slab's gap and edges are those of the whole thin slab at its k-points, surface states and underside included, so they aren't the material's own. Those points omit Γ, so they can overstate even the slab's gap, and serve only to compare states. Where a molecule has no bound empty level, its LUMO is a state of its box. The dipole is the whole cell's, and is positive where its positive end is on top.", "in_order": [{"state": "the surface before the step", "is": "a minimum", "bonded_neighbours_Å": {"Sb4": "Al7 2.64, Al8 2.64, Al16 2.68", "Al8": "Sb20 2.63, Sb5 2.64, Sb4 2.64"}, "bader_charges_e": {"Sb4": -1.59, "Al8": 1.65}, "gap_eV": {"r²SCAN+rVV10": 1.44, "HSE06-D3(BJ)": 1.76}, "band_edges_from_the_vacuum_eV": {"r²SCAN+rVV10": {"highest_filled": -5.35, "lowest_empty": -3.91}, "HSE06-D3(BJ)": {"highest_filled": -5.51, "lowest_empty": -3.74}}, "dipole_e_Å": 0.14}, {"state": "the arriving gas", "is": "a molecule of CCl₄", "lengths_Å": {"C73–Cl74": 1.77}, "bonded_neighbours_Å": {"C73": "Cl74 1.77, Cl76 1.77, Cl77 1.77, Cl75 1.77", "Cl74": "C73 1.77"}, "bader_charges_e": {"C73": 0.54, "Cl74": -0.13}, "homo_lumo_gap_eV": {"r²SCAN+rVV10": 5.31, "HSE06-D3(BJ)": 6.55}}, {"state": "the adsorbed complex", "is": "a minimum off the path, the lowest that was found with the gas whole, which may lie at another site", "energy_eV": -0.49, "lengths_Å": {"C73–Cl74": 1.89, "Cl74–Al8": 2.47, "Cl74–Sb20": 3.46}, "bonded_neighbours_Å": {"Al8": "Cl74 2.47, Sb4 2.66, Sb5 2.66, Sb20 2.67", "Sb20": "Al8 2.67, Al32 2.67, Al23 2.68, Al22 2.68", "C73": "Cl77 1.75, Cl76 1.75, Cl75 1.75, Cl74 1.89", "Cl74": "C73 1.89, Al8 2.47"}, "bader_charges_e": {"Al8": 1.78, "Sb20": -1.78, "C73": 0.51, "Cl74": -0.35, "sum over the atoms from the gas": -0.16}, "gap_eV": {"r²SCAN+rVV10": 1.43, "HSE06-D3(BJ)": 1.8}, "dipole_e_Å": 0.5}, {"state": "the surface after the step", "is": "a minimum", "energy_eV": -2.57, "lengths_Å": {"C73–Sb4": 2.24, "Cl74–Al8": 2.13, "C73–Cl74": 4.58}, "bonded_neighbours_Å": {"Sb4": "C73 2.24, Al7 2.68, Al16 2.69, Al8 2.77", "Al8": "Cl74 2.13, Sb5 2.66, Sb20 2.67, Sb4 2.77", "C73": "Cl75 1.77, Cl77 1.79, Cl76 1.79, Sb4 2.24", "Cl74": "Al8 2.13"}, "bader_charges_e": {"Sb4": -0.84, "Al8": 2.01, "C73": 0.13, "Cl74": -0.85, "sum over the atoms from the gas": -1.34}, "gap_eV": {"r²SCAN+rVV10": 1.48, "HSE06-D3(BJ)": 1.82}, "band_edges_from_the_vacuum_eV": {"r²SCAN+rVV10": {"highest_filled": -5.55, "lowest_empty": -4.08}, "HSE06-D3(BJ)": {"highest_filled": -5.74, "lowest_empty": -3.92}}, "dipole_e_Å": -0.06}]}, "structures": {"about": "Positions in Å of the reacting groups and the atoms that hold them, with the vacuum along +z. The slab is periodic in its plane, so two bonded atoms may be printed a cell apart. The minima and saddles are r²SCAN+rVV10's.", "the surface before the step": "Sb4 2.18 4.33 16.36; Sb5 6.54 4.34 16.36; Al7 0.01 5.61 15.58; Al8 4.36 5.61 15.58; Al16 2.18 3.04 14.02; Sb20 4.36 7.65 13.92", "the surface after the step": "Sb4 2.23 4.64 15.90; Sb5 6.55 4.30 16.40; Al7 -0.22 5.69 15.60; Al8 4.59 6.07 16.14; Al16 2.20 2.92 13.84; Sb20 4.37 7.59 13.95; C73 2.09 3.32 17.70; Cl74 4.38 7.28 17.89; Cl75 1.98 4.34 19.14; Cl76 0.66 2.24 17.67; Cl77 3.56 2.31 17.82"}, "run_times": ["relaxations with the learned potential PET-MAD and D3(BJ) (72 atoms): 22 s on 8 vCPUs (AMD EPYC).", "search for the step's paths with the learned potential PET-MAD and D3(BJ), 2 runs (77 atoms): 3,517 to 5,958 s each on 16 vCPUs (AMD EPYC, Intel Xeon).", "r²SCAN+rVV10 relaxation in our DFT code, with the learned potential PET-MAD choosing the steps, 8 runs (72 to 77 atoms): 45 to 447 s each on 16 vCPUs (AMD EPYC, Intel Xeon).", "r²SCAN+rVV10 single point in our DFT code, with a search for lower electronic states, 8 runs (72 to 77 atoms): 139 to 388 s each on 16 vCPUs (AMD EPYC, Intel Xeon, Intel Xeon 6975P-C).", "r²SCAN+rVV10 relaxation of a molecule in our DFT code, with the learned potential PET-MAD choosing the steps (5 atoms): 31 s on 8 vCPUs (Intel Xeon).", "r²SCAN+rVV10 single point of a molecule in our DFT code, with a search for lower electronic states (5 atoms): 38 s on 8 vCPUs (Intel Xeon).", "r²SCAN+rVV10 search for saddles and their ends in our DFT code, with the learned potential PET-MAD choosing the steps, 2 runs (77 atoms): 15,892 to 40,481 s each on 16 vCPUs (AMD EPYC, Intel Xeon).", "search for the lowest product with the learned potential PET-MAD and D3(BJ) (77 atoms): 240 s on 16 vCPUs (AMD EPYC).", "rev-vdW-DF2 single point of a molecule in our DFT code, with a search for lower electronic states (5 atoms): 46 s on 8 vCPUs (Intel Xeon).", "RPBE single point of a molecule in our DFT code, with a search for lower electronic states (5 atoms): 25 s on 8 vCPUs (Intel Xeon).", "HSE06-D3(BJ) single point of a molecule in our DFT code, with a search for lower electronic states (5 atoms): 46 s on 8 vCPUs (Intel Xeon).", "ωB97M-V single point of a molecule in our DFT code, with a search for lower electronic states (5 atoms): 132 s on 8 vCPUs (Intel Xeon).", "rev-vdW-DF2 single point in our DFT code, with a search for lower electronic states, 4 runs (72 to 77 atoms): 74 to 140 s each on 16 vCPUs (AMD EPYC, AMD EPYC 9755, Intel Xeon, Intel Xeon 6975P-C).", "RPBE single point in our DFT code, with a search for lower electronic states, 4 runs (72 to 77 atoms): 102 to 207 s each on 16 vCPUs (Intel Xeon, Intel Xeon 6975P-C).", "HSE06-D3(BJ) single point in our DFT code, with a search for lower electronic states, 2 runs (72 to 77 atoms): 571 to 667 s each on 16 vCPUs (AMD EPYC).", "ωB97M-V single point in our DFT code, with a search for lower electronic states (72 atoms): 6,616 s on 16 vCPUs (Intel Xeon).", "HSE06-D3(BJ) single point in our DFT code, with a search for lower electronic states, 2 runs (77 atoms): 22 to 25 s each on one H100.", "ωB97M-V single point in our DFT code, with a search for lower electronic states, 3 runs (77 atoms): 74 to 80 s each on one H100.", "r²SCAN+rVV10 force constants by finite differences in our DFT code, 4 runs (72 to 77 atoms): 566 to 2,348 s each on 16 vCPUs (AMD EPYC, Intel Xeon 6975P-C, Intel Xeon Platinum 8488C).", "r²SCAN+rVV10 force constants by finite differences in our DFT code (5 atoms): 193 s on 8 vCPUs (Intel Xeon).", "a run of our DFT code that needed more memory (77 atoms): 1,636 s on 16 vCPUs (Intel Xeon)."]}